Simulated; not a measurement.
{"formula": "ZrP2", "space_group": "P4/nmm", "property": "Bader charges", "method": {"name": "r²SCAN, with Bader's analysis of the density", "program": "our DFT code", "known_error": "In our tests on over 100 crystals, our DFT code's and VASP's mean charges of an element differed by 0.01 e in the median, and by about 0.3 e at most, in perchlorates, where our DFT code's match a calculation with all the electrons."}, "notes": ["Sites are numbered by element in the order of the structure's list, and are given only where an element's atoms differ by 0.05 e or more.", "A Bader charge is not an oxidation state: in a salt it's usually smaller, and in an alloy it also counts how the atoms share the space.", "Our own script averages the atoms' charges, and gives any maximum of the density on a bond between two like atoms of a non-metal or metalloid to those atoms.", "Electrons between the atoms, as in an electride, count as an atom's unless the density has a maximum there."], "values": {"mean_charges_e": {"Zr": 1.8, "P": -0.9}, "charges_of_unlike_sites_e": {"P1": -0.62, "P2": -1.17}, "mean_basin_volumes_Å3": {"Zr": 12.5, "P": 19.1}}, "structure": {"origin_choice": 2, "cell": {"a": 3.567, "c": 7.968}, "sites": [["Zr", "2c", 0.25, 0.25, 0.2671], ["P", "2a", 0.75, 0.25, 0], ["P", "2c", 0.25, 0.25, 0.6163]], "relaxed_in": "r²SCAN", "starting_structure": "a calculated one from the Alexandria database"}, "ground_state": {"method": "r²SCAN", "program": "our DFT code", "energy_above_hull_meV_per_atom": 39, "magnetic_order": "none"}, "notes_on_the_results": {"notes": ["The remaining notes are on the crystal's structure and ground state.", "The crystal lies 39 meV per atom above another structure of this formula, a measured one (COD 8104001) in space group Pnma."]}, "run_times": {"this_property": ["Our DFT code, r²SCAN single point with Bader charges (6 atoms, 968 k-points): 6 s on 4 vCPUs (AMD EPYC)."]}}